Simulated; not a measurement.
{"formula": "Pa3TeI7", "space_group": "P3m1", "property": "orbital make-up of the electronic states", "method": {"name": "r²SCAN+rVV10, with Löwdin's projections of the states", "program": "our DFT code", "known_error": "In our tests on 61 crystals, our DFT code and VASP agreed within 0.05 eV on a centre and 1 point on a share nine times in ten, but another choice of orbitals often changes a share by 10 to 60% of itself, and typically moves a centre by 0.1 eV, or by 0.3 for an early metal's d and 0.7 for a metal's p."}, "notes": ["Our DFT code projects the states on free atoms' orbitals, made orthogonal by Löwdin's method, and our own script averages over energy, so counts and shares are approximate.", "A shell's centre is the mean energy of the middle 80% of its filled states, over all its element's atoms, and its marks are the means around their 10% and 90% points. Its count includes its share of the bonds, so a formally empty shell has one too.", "Energies are from the valence-band top, and states are counted down to −12 eV, or −17 for Pa 6d, Te 5s, Te 5p and I 5p. A shell may have gaps between its marks, so its centre is a mean and needn't be a level. Weight in a distant band can pull a mark far out, and the centre too.", "In reality the 5f states of Pa are much changed by spin–orbit coupling and by correlation, which are left out, so their figures are only a rough guide.", "The shares of the highest filled and the lowest empty state are means over any states that are degenerate with them. Those within 0.3 eV can differ, since a flatter band nearby can outweigh that state.", "The rest of the states lies in shells that aren't named, such as most elements' outer s, or in no orbital, as between the atoms. Most metals' empty p shells aren't projected on, so their neighbours' counts and shares take in part of that weight.", "The d shell of Pa is wide enough to take in part of the neighbours' states, so its weight in the filled states can be too high.", "These states are calculated without spin–orbit coupling, which would split I 5p and Te 5p.", "The remaining notes are on the crystal's structure and ground state.", "Few compounds of Pa have been made, so a missing competing phase is likelier than usual.", "A partly filled 5f shell has several states in r²SCAN, and a calculation can end in one that is up to 0.1 eV per atom above the lowest, with another gap and another ranking of the magnetic orders.", "r²SCAN puts the filled 5f levels of protactinium too high and the empty ones too low, so the real gap may be much wider than r²SCAN's, as it was by 1.5 to 2 eV in our tests of three dioxides.", "With spin–orbit coupling a gap in r²SCAN+rVV10 is usually too narrow, so it needn't be nearer the real one than the gap without.", "r²SCAN+rVV10 can choose the wrong magnetic order, or give one to a crystal that really has none."], "caution": "The crystal's structure or ground state is in some doubt; see the notes after the results.", "structure": {"cell": {"a": 8.28, "c": 7.279}, "sites": [["Pa", "3d", 0.1674, 0.8326, 0], ["Te", "1a", 0, 0, 0.262], ["I", "1b", "1/3", "2/3", 0.7117], ["I", "3d", 0.5057, 0.4943, 0.2617], ["I", "3d", 0.8287, 0.1713, 0.7368]], "relaxed_in": "r²SCAN+rVV10", "starting_structure": "a calculated one from the Alexandria database"}, "values": {"filled_shells": {"Pa 6d": {"electrons_per_atom": 2.6, "centre_eV": null, "lower_mark_eV": null, "upper_mark_eV": -0.2}, "Pa 5f": {"electrons_per_atom": 1.8, "centre_eV": -0.8, "lower_mark_eV": -3.3, "upper_mark_eV": -0.1}, "Te 5s": {"electrons_per_atom": 1.7, "centre_eV": -10.75, "lower_mark_eV": -10.8, "upper_mark_eV": -8.9}, "Te 5p": {"electrons_per_atom": 4.2, "centre_eV": -2.27, "lower_mark_eV": -3.9, "upper_mark_eV": -1.8}, "I 5p": {"electrons_per_atom": 5.1, "centre_eV": -3.66, "lower_mark_eV": -4.9, "upper_mark_eV": -2.5}}, "shares_within_0.3_eV_of_the_valence_band_top_percent": {"Pa 5f": 64, "Pa 6d": 28, "I 5p": 3, "Te 5p": 3, "the rest": 2}, "shares_within_0.3_eV_of_the_conduction_band_bottom_percent": {"Pa 5f": 88, "Pa 6d": 6, "I 5p": 5, "Te 5p": 1, "the rest": 1}, "shares_of_the_highest_filled_state_percent": {"Pa 5f": 48, "Pa 6d": 36, "Te 5p": 8, "I 5p": 5, "Te 5s": 1, "the rest": 2}, "shares_of_the_lowest_empty_state_percent": {"Pa 5f": 96, "I 5p": 2, "the rest": 2}, "other_spins_edge_below_the_valence_band_top_eV": 1.75, "other_spins_edge_above_the_conduction_band_bottom_eV": 0.2, "top_and_bottom_have_opposite_spins": false}, "ground_state": {"method": "r²SCAN+rVV10", "program": "our DFT code", "energy_above_hull_meV_per_atom": 54, "magnetic_order": "ferromagnetic", "kind_of_order_is_decided_in_this_method": false}, "notes_on_the_results": {"notes": ["Part of Pa 6d lies far down, among the s bands, which pull its lower mark down to −11.1 eV, and can pull its centre too, which comes out at −3.66 eV, so neither is given as a value.", "The remaining notes are on the crystal's structure and ground state.", "The ground state's moments on protactinium are the spins alone, without the orbital moments that spin–orbit coupling brings. The real moments on protactinium, and their order, may be quite different, or they may vanish.", "The magnetic order is undecided, since the lowest states are too close to rank with confidence."]}, "run_times": {"this_property": ["Our DFT code, r²SCAN+rVV10 single point with density of states (11 atoms, 4×4×4 k-mesh, 8×8×8 k-mesh for the density of states, spin-polarised): 2.6 min on 16 vCPUs (Intel Xeon)."]}}